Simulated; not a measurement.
{"formula": "FrSbO3", "space_group": "R-3", "property": "Mössbauer parameters", "of": {"nucleus": "121Sb"}, "method": {"name": "r²SCAN+rVV10", "program": "dft", "known_error": "In our tests its isomer shifts missed 16 measured ones by 0.5 mm/s on average, and its quadrupole couplings missed 83 measured ones of various elements, three of them Sb's, by 10% in the median."}, "notes": ["The parameters are for atoms at rest. Velocities are for the γ ray of 37.13 keV. The coupling is eQVzz, for the ground level's tabulated quadrupole moment Q of −543 mb (Stone, IAEA, INDC(NDS)-0833, 2021).", "The isomer shift is against InSb, from the density at the nucleus by a straight line that is fitted to the measured shifts of 16 sites. In our tests that line put InSb itself at +0.47 mm/s, and not at zero. How well it ranks similar crystals hasn't been tested.", "Spin–orbit coupling is left out, which can move the gradients at and beside Sb. In our tests it moved some heavy elements' by next to nothing, and Bi's in Bi₂Se₃ by over half.", "The remaining notes are on the crystal's structure and ground state.", "Nearly all the compounds of Fr from which the hull is built are copies of like elements' compounds, so a missing competing phase is likelier than usual.", "The gap in r²SCAN+rVV10 is typically 20 to 30% too narrow, by our tests."], "structure": {"cell": {"a": 5.394, "c": 25.572}, "sites": [["Fr", "6c", 0, 0, 0.1152], ["Sb", "6c", 0, 0, 0.3334], ["O", "18f", 0.0002, 0.3996, 0.9555]], "relaxed_in": "r²SCAN+rVV10", "starting_structure": "a guess, made by putting other elements into another crystal's structure, with its cell estimated from like compounds, by learned potentials and a fit to DFT's volumes"}, "values": {"sites": {"Sb": {"isomer_shift_mm_per_s": 7.77, "quadrupole_coupling_mm_per_s": -0.87, "Vzz_1e21_V_per_m2": 1.98, "asymmetry": 0, "Vzz_axis": "along c"}}}, "ground_state": {"method": "r²SCAN+rVV10", "program": "dft", "energy_above_hull_meV_per_atom": 0, "magnetic_order": "none"}, "notes_on_the_results": {"notes": ["By Löwdin's projections, Sb's valence shell holds 1.01 s and 1.78 p electrons, of which the p orbital along the axis of Vzz holds 0.59 electrons, and the two across it 0.59 each on average. These counts move charge from anions to cations, so they compare only between sites with like neighbours, and to about 0.03 electron. In our tests an imbalance of under 0.2 electron followed the gradient poorly. In a few test crystals an s electron was worth about −19 mm/s of shift, and a p electron +1."]}, "run_times": {"this_property": ["r²SCAN+rVV10 single point with electric field gradients (10 atoms, 196 k-points): 32 s on 4 vCPUs (Intel Xeon).", "r²SCAN+rVV10 single point (10 atoms, 196 k-points): 40 s on 4 vCPUs (Intel Xeon).", "Together these used 4.8 vCPU-minutes."]}}